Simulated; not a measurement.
{"formula": "InSb", "space_group": "F-43m", "property": "an insulator's onset of absorption, refractive index and limiting solar efficiency", "method": {"name": "an absorption spectrum, starting from the crystal as relaxed in r²SCAN+rVV10", "program": "dft", "settings": {"gap": "HSE06", "wavelength": 589, "thickness": 500}, "run_in": "r²SCAN+rVV10", "in_general": "Direct transitions are summed as independent particles, usually on r²SCAN's bands, and all are moved by one shift, to the chosen method's least direct gap. Excitons, local fields, phonons and spin–orbit coupling are left out. Abbe numbers are typically a quarter too high, and absorption near the edge is often only half the measured. The DFT code gives the shifted dielectric function and the gap's transitions, from few k-points, since it interpolates by k·p theory. Our own scripts work out the absorption, indices, Kane energy and a film's limiting efficiency under NREL's ASTM G173 spectrum."}, "caution": "Some of these results are doubtful; see the notes after them.", "structure": {"cell": {"a": 6.522}, "sites": [["In", "4a", 0, 0, 0], ["Sb", "4c", 0.25, 0.25, 0.25]], "relaxed_in": "r²SCAN+rVV10", "starting_structure": "a measured one from the Crystallography Open Database"}, "values": {"photon_energy_at_which_absorption_reaches_1_per_μm_in_eV": null, "height_of_the_onset_of_absorption_above_the_band_gap_in_eV": null, "Kane_energy_of_the_transition_across_the_least_direct_gap_in_eV": null, "spread_of_the_onset_of_absorption_between_polarisations_in_eV": null, "absorption_coefficient_at_589_nm_in_per_μm": null, "limiting_solar_efficiency_of_a_film_500_nm_thick_in_%": null, "refractive_index_at_589_nm": null, "refractive_index_at_589_nm_if_that_lies_below_the_direct_gap": null, "long-wave_refractive_index_by_independent_particles": null, "electronic_permittivity_by_independent_particles": null, "birefringence_at_589_nm": null, "birefringence_at_589_nm_if_that_lies_below_the_direct_gap": null, "long-wave_birefringence_by_independent_particles": null, "Abbe_number": null}, "notes_on_the_results": {"notes": ["Optical spectrum by independent particles, in the DFT code with r²SCAN+rVV10, without excitons, local fields, phonons or spin–orbit coupling. Every transition is moved up by 0.26 eV, which makes the least direct gap the same as in HSE06, 0.37 eV. That is also its band gap.", "The transition across r²SCAN+rVV10's least direct gap, at Γ, is allowed: its Kane energy 2|p|²/m is 16.37 eV, as a mean over polarisations. That is summed over the 3 transitions within about 0.03 eV of the lowest.", "Averaged over polarisations, absorption reaches 1 per μm (10⁴ cm⁻¹) at 0.47 eV, which is 0.10 eV above the band gap of 0.37 eV, and 10 per μm at 1.76 eV. At 589 nm (2.10 eV) it is 43 per μm.", "Up to 7 eV, the mean ε₂ has peaks of 16 at 2.2 eV, 27 at 4.0 eV and 11 at 5.3 eV.", "With the ions held, the mean permittivity is 14.41 in the static limit, for a long-wave index of 3.80. At 589 nm the refractive index is 4.57. That photon's energy lies above the direct gap, so the index there is the real part of a complex one, and can change fast with the wavelength. The index doesn't rise from 656 nm to 486, where it is 4.69 and 3.48, so it has no Abbe number.", "Sunlight (AM1.5G) offers 67.4 mA/cm² above the band gap of 0.37 eV, of which a film 500 nm thick on a mirror, with no reflection at its front, absorbs 63.8. With only the radiative loss of a perfect absorber with that gap, the film's efficiency would be 7.5%.", "The shift exceeds the gap that it corrects, so the strength of the absorption near the edge is uncertain.", "The unshifted direct gap is under 0.15 eV. The dipoles grow as one over that gap, and a shift doesn't shrink them, so the absorption near the edge can be far too high. These values therefore don't count as results."]}, "run_times": {"this_calculation": ["HSE06 single point (2 atoms, 6×6×6 k-mesh): 5 s on 16 vCPUs (Intel Xeon).", "HSE06 single point with band energies, 3 runs (2 atoms, 6×6×6 k-mesh, bands at 2 k-points): 9 to 21 s each on 16 vCPUs (Intel Xeon), summing to 40 s.", "r²SCAN+rVV10 single point with independent-particle optics, 2 runs (2 atoms, 8×8×8 k-mesh): 5 s (1 k-point for the optics, 4 empty bands) and 12 s (13 empty bands) on 4 vCPUs (Intel Xeon).", "Together these used 13 vCPU-minutes."]}}